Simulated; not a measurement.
{"fragment": "HI", "formula": "HI", "face": "TiSi(210)", "about": "Part of a network of reactions for the thermal atomic layer deposition of TiSi on itself. The slab was cut from the crystal at rev-vdW-DF2's lattice (a = 6.520, b = 3.632, c = 4.994 Å), and is 8.2 Å thick, with its lowest 56% of atoms held and Si outermost. In rev-vdW-DF2 it had the lowest surface energy of 38 endings of 9 low-index faces that aren't polar, each in its smallest cell, at chemical potentials midway between those of the film's equilibria with its two neighbouring solids. In rev-vdW-DF2's tests of this slab with Cl, CO and an adatom, a finer k-mesh than the energies' moved an energy of adsorption by up to 0.005 eV (0.3%), a wider cell (where the site was the same) by 0.006 eV (0.4%), and more held layers by 0.03 eV (1.6%), where the percentages are of those energies' mean size.", "method": "Plane-wave PAW DFT. rev-vdW-DF2 made the structures and vibrations, from starts that learned potentials proposed, and r²SCAN+rVV10, optB88-vdW and RPBE are single points on those structures. optB88-vdW is close kin to rev-vdW-DF2, so their agreement shows little, and RPBE has no dispersion, so it binds large fragments too weakly. A star marks what is adsorbed. Each fragment is alone in its cell on a clean face, where a film that grows is crowded and rough. Energies are electronic, with no zero-point energy unless they say so. The slab is Ti32Si32, with its lowest 36 atoms held, in a cell of 0.97 nm² by 25 Å, with a dipole correction. Its k-mesh is 2×2 shifted for structures and 3×3 shifted for energies, which are extrapolated from a Gaussian smearing of 0.2 eV. Each energy had a search for lower electronic states. rev-vdW-DF2's also tested for a magnet, and the other methods have spin only where it found one. Free molecules and solids were relaxed in rev-vdW-DF2 too, in cells and meshes of their own, and each method has one cutoff for them and the slab. Atoms count as bonded within 1.22 times the sum of their covalent radii plus 0.1 Å, and hollows of different stacking aren't told apart. Wavenumbers are with the slab held still, so by the reduced mass the stretch of a bond to one of its atoms is too low, by up to about half where that atom is much the lighter.", "search": "The learned potential PET-MAD relaxed 32 starts, which were made by docking it at random sites. It then tried 16 changes to the lowest. Another learned potential relaxed 48 more starts. DFT relaxed 4 of the proposed structures.", "known_errors": ["Against 9 binding energies of H, O and small molecules on Ru, Rh and Ir, derived from measurements, the mean absolute error was 0.33 eV (29% of the mean size) in rev-vdW-DF2, 0.49 (43%) in r²SCAN+rVV10, 0.33 (29%) in optB88-vdW and 0.29 (25%) in RPBE. In rev-vdW-DF2, all of them were too strong. RPBE's error is mostly that of NH₃ and two alkanes, which it binds too weakly or not at all. In rev-vdW-DF2, 7 differences between them of over 0.2 eV (0.61 on average) were 25% off, and 100% had the right sign. So rev-vdW-DF2 missed our pass mark (0.2 eV and 25%, with differences under 50% off and 85% right in sign). Trends between faces are barely tested. No measured case had a halogen, a precursor or a large ligand, or was on Mo or a compound.", "A random 75 early fragments were searched again, about three times as hard and from another seed. In rev-vdW-DF2 that found a state over 0.1 eV lower (3% of a mean formation energy) in 6 of them, by at most 0.8 eV. The larger ones among them had had about 50 to 65 starts on PET-MAD, where later ones have 112."], "first_starts_that_became_something_else_on_PET-MAD": {"H* + I*": 21}, "adsorption_energy_eV": {"reaction": "HI(g) → HI*", "rev-vdW-DF2": -0.67, "r²SCAN+rVV10": -0.69, "optB88-vdW": -0.7, "RPBE": -0.19, "range": "0.51 eV, 91% of their mean size (0.03 eV without RPBE)", "signs": "agree"}, "desorption": {"about": "Whole, by detailed balance with an ideal gas, assuming that every collision sticks with no barrier, on 15 sites a nm². It may react sooner. The adsorbate's atoms vibrate harmonically on a rigid slab, with imaginary modes and those under 50 cm⁻¹ raised to that, which understates the entropy of what is loosely bound.", "°C": [200, 300, 400], "rev-vdW-DF2_zero_point_change_on_adsorbing_eV": 0.04, "free_energy_of_adsorption_at_10_Pa_eV": {"rev-vdW-DF2": [0.41, 0.63, 0.85], "r²SCAN+rVV10": [0.4, 0.62, 0.83], "optB88-vdW": [0.39, 0.61, 0.83], "RPBE": [0.89, 1.11, 1.33]}, "log10_rate_constant_per_s": {"rev-vdW-DF2": [8.3, 9.4, 10.1], "r²SCAN+rVV10": [8.1, 9.2, 10.0], "optB88-vdW": [8.0, 9.2, 10.0], "RPBE": [13.4, 13.6, 13.7], "range": [5.4, 4.4, 3.7], "range_without_RPBE": [0.3, 0.2, 0.1]}}, "in_rev-vdW-DF2": {"bonded": "I to 1 Ti", "bonds_to_the_slab_Å": {"I1–Ti(s)": [2.88]}, "own_bonds_Å": {"I1–H2": 1.67}, "bader_charge_e": -0.04, "bader_charges_e": {"I1": 0.04, "H2": -0.08}, "work_function_eV": {"clean": 4.59, "with_it": 4.18}, "d_band_centre_of_the_bonded_atoms_when_clean_eV": 0.99, "largest_move_of_a_slab_atom_Å": 0.09, "wavenumbers_cm-1": "25 37 79 245 446 1958", "poses_and_their_eV_above_it_on_the_structures_mesh": [["I to 1 Ti", 0.0], ["I to 1 Ti", 0.02]], "structure_Å": "I1 0.00 0.00 2.51; H2 1.04 1.03 3.31; Ti(s) 0.47 0.14 -0.32"}, "run_times": ["a search for a fragment's poses with the learned potential PET-MAD (66 atoms): 101 s on 16 vCPUs (AMD EPYC).", "relaxations with a learned potential, and not DFT (66 atoms): 4 s on one shared H100.", "rev-vdW-DF2 relaxation of a slab, 5 runs (64 to 66 atoms): 38 to 142 s each on 16 vCPUs (AMD EPYC, Intel Xeon).", "rev-vdW-DF2 single point on a slab, with a search for lower electronic states, 3 runs (64 to 66 atoms): 60 to 248 s each on 16 vCPUs (AMD EPYC, Intel Xeon).", "r²SCAN+rVV10 single point on a slab, with a search for lower electronic states, 2 runs (64 to 66 atoms): 169 to 346 s each on 16 vCPUs (Intel Xeon).", "optB88-vdW single point on a slab, with a search for lower electronic states, 2 runs (64 to 66 atoms): 35 to 72 s each on 16 vCPUs (AMD EPYC, Intel Xeon).", "RPBE single point on a slab, with a search for lower electronic states, 2 runs (64 to 66 atoms): 32 to 51 s each on 16 vCPUs (Intel Xeon).", "rev-vdW-DF2 force constants of an adsorbate by finite differences in the DFT code (66 atoms): 98 s on 16 vCPUs (AMD EPYC)."]}